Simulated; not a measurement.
{"formula": "Mn(H2SO4)2(HSO4)2", "space_group": "P2_1/c", "property": "infrared spectrum", "method": {"name": "r²SCAN+U+rVV10 (U = 1.7 eV on Mn), from the harmonic vibrations at Γ and the Born charges, with those charges from Berry phases, and with the electronic permittivity in HSE06", "program": "dft", "known_error": "In our tests of r²SCAN on 200 measured infrared and Raman lines of 41 crystals, half of the frequencies were within 1.6% and nine in ten within 7%, soft ones worst, but no intensity was compared with a measurement; none of those tests was on a magnet."}, "notes": ["In our tests HSE06's electronic permittivity was 5% below the measured one in MnO, and 7 to 25% below PBEsol+U's in four oxides.", "By symmetry, the optical modes are 39Ag + 39Bg, seen in Raman spectra alone; and 41Au + 40Bu, seen in infrared spectra alone.", "Only a few kinds of bond are examined in naming a mode's motion, so it may also stretch others.", "The lines are at their harmonic, transverse frequencies. Stability away from Γ wasn't calculated. Intensities are areas, averaged over directions and for a mole of the formula as it's written. A relative one has the largest as 100, and is null where symmetry forbids the line. Brackets give the direction of the field that is absorbed. Only the main shares of the kinetic energy are given.", "The remaining notes are on the crystal's structure and ground state.", "In our tests on oxides of divalent Mn or Ni, the gap in r²SCAN with a U was mostly too narrow, by up to 1.8 eV.", "r²SCAN+U+rVV10 can choose the wrong magnetic order, or give one to a crystal that really has none."], "caution": "Some of these results are doubtful; see the notes after them.", "structure": {"cell": {"a": 5.104, "b": 15.274, "c": 7.752, "beta": 104.93}, "sites": [["Mn", "2a", 0, 0, 0], ["H", "4e", 0.1539, 0.2267, 0.7915], ["H", "4e", 0.2745, 0.5254, 0.0875], ["H", "4e", 0.4566, 0.7404, 0.8662], ["S", "4e", 0.1407, 0.6698, 0.2498], ["S", "4e", 0.4173, 0.0858, 0.7497], ["O", "4e", 0.0258, 0.1137, 0.1726], ["O", "4e", 0.0328, 0.2429, 0.3584], ["O", "4e", 0.2855, 0.6302, 0.1335], ["O", "4e", 0.2678, 0.0397, 0.5734], ["O", "4e", 0.3005, 0.0576, 0.8925], ["O", "4e", 0.2947, 0.5661, 0.7144], ["O", "4e", 0.3378, 0.7151, 0.4079], ["O", "4e", 0.36, 0.179, 0.7071]], "relaxed_in": "r²SCAN+U+rVV10 (U = 1.7 eV on Mn)", "starting_structure": "a calculated one from the Materials Project"}, "values": {"infrared_active_lines": 81, "strongest_line_cm-1": 2892, "its_intensity_km_per_mol": 10051, "total_intensity_km_per_mol": 33347, "highest_polar_longitudinal_frequency_cm-1": 3166, "lines": [{"frequency_cm-1": 34, "symmetry": "Au (∥ b)", "relative_intensity": 0, "raman_active": false, "kinetic_energy": "O 58%, S 28%"}, {"frequency_cm-1": 49, "symmetry": "Ag", "relative_intensity": null, "raman_active": true, "kinetic_energy": "O 68%, S 31%", "motion": "shifts H₂SO₄ groups"}, {"frequency_cm-1": 50, "symmetry": "Au (∥ b)", "relative_intensity": 0, "raman_active": false, "kinetic_energy": "O 60%, S 22%, Mn 17%", "motion": "shifts HSO₄ groups"}, {"frequency_cm-1": 61, "symmetry": "Bu (⊥ b)", "relative_intensity": 0, "raman_active": false, "kinetic_energy": "O 78%"}, {"frequency_cm-1": 63, "symmetry": "Bg", "relative_intensity": null, "raman_active": true, "kinetic_energy": "O 69%, S 29%", "motion": "shifts H₂SO₄ groups"}, {"frequency_cm-1": 63, "symmetry": "Ag", "relative_intensity": null, "raman_active": true, "kinetic_energy": "O 67%, S 31%", "motion": "shifts H₂SO₄ groups"}, {"frequency_cm-1": 71, "symmetry": "Bg", "relative_intensity": null, "raman_active": true, "kinetic_energy": "O 80%, S 19%"}, {"frequency_cm-1": 71, "symmetry": "Bu (⊥ b)", "relative_intensity": 0, "raman_active": false, "kinetic_energy": "O 83%"}, {"frequency_cm-1": 76, "symmetry": "Ag", "relative_intensity": null, "raman_active": true, "kinetic_energy": "O 87%"}, {"frequency_cm-1": 77, "symmetry": "Au (∥ b)", "relative_intensity": 0, "raman_active": false, "kinetic_energy": "O 64%, S 23%", "motion": "shifts H₂SO₄ groups"}, {"frequency_cm-1": 82, "symmetry": "Au (∥ b)", "relative_intensity": 0, "raman_active": false, "kinetic_energy": "O 91%"}, {"frequency_cm-1": 87, "symmetry": "Bu (⊥ b)", "relative_intensity": 0, "raman_active": false, "kinetic_energy": "O 66%, Mn 17%, S 16%"}, {"frequency_cm-1": 89, "symmetry": "Ag", "relative_intensity": null, "raman_active": true, "kinetic_energy": "O 89%"}, {"frequency_cm-1": 89, "symmetry": "Bg", "relative_intensity": null, "raman_active": true, "kinetic_energy": "O 79%, S 19%"}, {"frequency_cm-1": 98, "symmetry": "Au (∥ b)", "relative_intensity": 0, "raman_active": false, "kinetic_energy": "O 70%, Mn 16%"}, {"frequency_cm-1": 100, "symmetry": "Au (∥ b)", "relative_intensity": 0, "raman_active": false, "kinetic_energy": "O 82%, S 17%"}, {"frequency_cm-1": 100, "symmetry": "Bu (⊥ b)", "relative_intensity": 0, "raman_active": false, "kinetic_energy": "O 81%, S 15%"}, {"frequency_cm-1": 105, "symmetry": "Bu (⊥ b)", "relative_intensity": 0, "raman_active": false, "kinetic_energy": "O 70%, Mn 21%"}, {"frequency_cm-1": 106, "symmetry": "Bg", "relative_intensity": null, "raman_active": true, "kinetic_energy": "O 89%", "motion": "turns H₂SO₄ groups"}, {"frequency_cm-1": 106, "symmetry": "Ag", "relative_intensity": null, "raman_active": true, "kinetic_energy": "O 77%, S 21%"}, {"frequency_cm-1": 112, "symmetry": "Bu (⊥ b)", "relative_intensity": 0, "raman_active": false, "kinetic_energy": "O 61%, S 20%, Mn 18%"}, {"frequency_cm-1": 116, "symmetry": "Bg", "relative_intensity": null, "raman_active": true, "kinetic_energy": "O 87%"}, {"frequency_cm-1": 118, "symmetry": "Au (∥ b)", "relative_intensity": 0, "raman_active": false, "kinetic_energy": "O 77%"}, {"frequency_cm-1": 121, "symmetry": "Bg", "relative_intensity": null, "raman_active": true, "kinetic_energy": "O 74%, S 25%", "motion": "shifts HSO₄ groups"}, {"frequency_cm-1": 122, "symmetry": "Ag", "relative_intensity": null, "raman_active": true, "kinetic_energy": "O 85%"}, {"frequency_cm-1": 128, "symmetry": "Bu (⊥ b)", "relative_intensity": 0, "raman_active": false, "kinetic_energy": "O 72%, S 15%"}, {"frequency_cm-1": 129, "symmetry": "Au (∥ b)", "relative_intensity": 0, "raman_active": false, "kinetic_energy": "O 69%, Mn 21%"}, {"frequency_cm-1": 132, "symmetry": "Ag", "relative_intensity": null, "raman_active": true, "kinetic_energy": "O 84%"}, {"frequency_cm-1": 142, "symmetry": "Bg", "relative_intensity": null, "raman_active": true, "kinetic_energy": "O 78%, S 21%"}, {"frequency_cm-1": 147, "symmetry": "Bg", "relative_intensity": null, "raman_active": true, "kinetic_energy": "O 77%, S 21%"}, {"frequency_cm-1": 148, "symmetry": "Ag", "relative_intensity": null, "raman_active": true, "kinetic_energy": "O 78%, S 21%"}, {"frequency_cm-1": 148, "symmetry": "Au (∥ b)", "relative_intensity": 0, "raman_active": false, "kinetic_energy": "O 88%"}, {"frequency_cm-1": 164, "symmetry": "Bu (⊥ b)", "relative_intensity": 0, "raman_active": false, "kinetic_energy": "O 67%, Mn 24%"}, {"frequency_cm-1": 170, "symmetry": "Ag", "relative_intensity": null, "raman_active": true, "kinetic_energy": "O 96%", "motion": "turns H₂SO₄ groups"}, {"frequency_cm-1": 174, "symmetry": "Au (∥ b)", "relative_intensity": 0, "raman_active": false, "kinetic_energy": "O 56%, Mn 36%"}, {"frequency_cm-1": 181, "symmetry": "Bg", "relative_intensity": null, "raman_active": true, "kinetic_energy": "O 87%"}, {"frequency_cm-1": 187, "symmetry": "Bu (⊥ b)", "relative_intensity": 0, "raman_active": false, "kinetic_energy": "O 69%, Mn 24%"}, {"frequency_cm-1": 195, "symmetry": "Bg", "relative_intensity": null, "raman_active": true, "kinetic_energy": "O 87%", "motion": "turns HSO₄ groups"}, {"frequency_cm-1": 198, "symmetry": "Bu (⊥ b)", "relative_intensity": 0, "raman_active": false, "kinetic_energy": "O 88%", "motion": "turns H₂SO₄ groups"}, {"frequency_cm-1": 209, "symmetry": "Ag", "relative_intensity": null, "raman_active": true, "kinetic_energy": "O 94%", "motion": "turns HSO₄ groups"}, {"frequency_cm-1": 213, "symmetry": "Au (∥ b)", "relative_intensity": 0, "raman_active": false, "kinetic_energy": "O 48%, Mn 46%"}, {"frequency_cm-1": 223, "symmetry": "Bg", "relative_intensity": null, "raman_active": true, "kinetic_energy": "O 87%"}, {"frequency_cm-1": 228, "symmetry": "Ag", "relative_intensity": null, "raman_active": true, "kinetic_energy": "O 73%, S 25%"}, {"frequency_cm-1": 233, "symmetry": "Bu (⊥ b)", "relative_intensity": 3, "raman_active": false, "kinetic_energy": "O 62%, Mn 28%"}, {"frequency_cm-1": 235, "symmetry": "Au (∥ b)", "relative_intensity": 0, "raman_active": false, "kinetic_energy": "O 55%, Mn 31%"}, {"frequency_cm-1": 235, "symmetry": "Bg", "relative_intensity": null, "raman_active": true, "kinetic_energy": "O 87%"}, {"frequency_cm-1": 237, "symmetry": "Bu (⊥ b)", "relative_intensity": 0, "raman_active": false, "kinetic_energy": "Mn 51%, O 40%"}, {"frequency_cm-1": 248, "symmetry": "Au (∥ b)", "relative_intensity": 0, "raman_active": false, "kinetic_energy": "O 74%, Mn 17%"}, {"frequency_cm-1": 250, "symmetry": "Ag", "relative_intensity": null, "raman_active": true, "kinetic_energy": "O 83%"}, {"frequency_cm-1": 265, "symmetry": "Au (∥ b)", "relative_intensity": 0, "raman_active": false, "kinetic_energy": "Mn 52%, O 39%", "motion": "stretches Mn–O"}, {"frequency_cm-1": 270, "symmetry": "Bu (⊥ b)", "relative_intensity": 1, "raman_active": false, "kinetic_energy": "Mn 56%, O 37%", "motion": "stretches Mn–O"}, {"frequency_cm-1": 402, "symmetry": "Au (∥ b)", "relative_intensity": 1, "raman_active": false, "kinetic_energy": "O 91%", "motion": "bends H₂SO₄ groups"}, {"frequency_cm-1": 404, "symmetry": "Ag", "relative_intensity": null, "raman_active": true, "kinetic_energy": "O 94%", "motion": "bends H₂SO₄ groups"}, {"frequency_cm-1": 405, "symmetry": "Bg", "relative_intensity": null, "raman_active": true, "kinetic_energy": "O 95%", "motion": "bends H₂SO₄ groups"}, {"frequency_cm-1": 409, "symmetry": "Bu (⊥ b)", "relative_intensity": 0, "raman_active": false, "kinetic_energy": "O 94%", "motion": "bends H₂SO₄ groups"}, {"frequency_cm-1": 413, "symmetry": "Ag", "relative_intensity": null, "raman_active": true, "kinetic_energy": "O 93%", "motion": "bends HSO₄ groups"}, {"frequency_cm-1": 415, "symmetry": "Bg", "relative_intensity": null, "raman_active": true, "kinetic_energy": "O 93%", "motion": "bends HSO₄ groups"}, {"frequency_cm-1": 416, "symmetry": "Bu (⊥ b)", "relative_intensity": 0, "raman_active": false, "kinetic_energy": "O 93%", "motion": "bends HSO₄ groups"}, {"frequency_cm-1": 417, "symmetry": "Au (∥ b)", "relative_intensity": 0, "raman_active": false, "kinetic_energy": "O 94%", "motion": "bends HSO₄ groups"}, {"frequency_cm-1": 430, "symmetry": "Au (∥ b)", "relative_intensity": 2, "raman_active": false, "kinetic_energy": "O 94%", "motion": "bends HSO₄ groups"}, {"frequency_cm-1": 433, "symmetry": "Au (∥ b)", "relative_intensity": 0, "raman_active": false, "kinetic_energy": "O 92%", "motion": "bends H₂SO₄ groups"}, {"frequency_cm-1": 437, "symmetry": "Bu (⊥ b)", "relative_intensity": 0, "raman_active": false, "kinetic_energy": "O 92%", "motion": "bends HSO₄ groups"}, {"frequency_cm-1": 441, "symmetry": "Ag", "relative_intensity": null, "raman_active": true, "kinetic_energy": "O 94%", "motion": "bends HSO₄ groups"}, {"frequency_cm-1": 442, "symmetry": "Bg", "relative_intensity": null, "raman_active": true, "kinetic_energy": "O 92%", "motion": "bends H₂SO₄ groups"}, {"frequency_cm-1": 444, "symmetry": "Ag", "relative_intensity": null, "raman_active": true, "kinetic_energy": "O 93%", "motion": "bends H₂SO₄ groups"}, {"frequency_cm-1": 449, "symmetry": "Bu (⊥ b)", "relative_intensity": 0, "raman_active": false, "kinetic_energy": "O 93%", "motion": "bends H₂SO₄ groups"}, {"frequency_cm-1": 450, "symmetry": "Bg", "relative_intensity": null, "raman_active": true, "kinetic_energy": "O 95%", "motion": "bends HSO₄ groups"}, {"frequency_cm-1": 537, "symmetry": "Au (∥ b)", "relative_intensity": 3, "raman_active": false, "kinetic_energy": "O 71%, S 22%", "motion": "bends H₂SO₄ groups"}, {"frequency_cm-1": 537, "symmetry": "Bu (⊥ b)", "relative_intensity": 1, "raman_active": false, "kinetic_energy": "O 73%, S 23%", "motion": "bends H₂SO₄ groups"}, {"frequency_cm-1": 537, "symmetry": "Ag", "relative_intensity": null, "raman_active": true, "kinetic_energy": "O 73%, S 24%", "motion": "bends H₂SO₄ groups"}, {"frequency_cm-1": 541, "symmetry": "Bg", "relative_intensity": null, "raman_active": true, "kinetic_energy": "O 74%, S 24%", "motion": "bends H₂SO₄ groups"}, {"frequency_cm-1": 542, "symmetry": "Au (∥ b)", "relative_intensity": 0, "raman_active": false, "kinetic_energy": "O 74%, S 24%", "motion": "bends H₂SO₄ groups"}, {"frequency_cm-1": 545, "symmetry": "Ag", "relative_intensity": null, "raman_active": true, "kinetic_energy": "O 75%, S 21%", "motion": "bends H₂SO₄ groups"}, {"frequency_cm-1": 546, "symmetry": "Bu (⊥ b)", "relative_intensity": 3, "raman_active": false, "kinetic_energy": "O 75%, S 22%", "motion": "bends H₂SO₄ groups"}, {"frequency_cm-1": 550, "symmetry": "Bg", "relative_intensity": null, "raman_active": true, "kinetic_energy": "O 74%, S 22%", "motion": "bends H₂SO₄ groups"}, {"frequency_cm-1": 554, "symmetry": "Au (∥ b)", "relative_intensity": 0, "raman_active": false, "kinetic_energy": "O 74%, S 22%", "motion": "bends HSO₄ groups"}, {"frequency_cm-1": 558, "symmetry": "Bg", "relative_intensity": null, "raman_active": true, "kinetic_energy": "O 76%, S 20%", "motion": "bends HSO₄ groups"}, {"frequency_cm-1": 562, "symmetry": "Bu (⊥ b)", "relative_intensity": 0, "raman_active": false, "kinetic_energy": "O 77%, S 19%", "motion": "bends HSO₄ groups"}, {"frequency_cm-1": 563, "symmetry": "Ag", "relative_intensity": null, "raman_active": true, "kinetic_energy": "O 77%, S 19%", "motion": "bends HSO₄ groups"}, {"frequency_cm-1": 568, "symmetry": "Bg", "relative_intensity": null, "raman_active": true, "kinetic_energy": "O 74%, S 21%", "motion": "bends H₂SO₄ groups"}, {"frequency_cm-1": 570, "symmetry": "Bu (⊥ b)", "relative_intensity": 0, "raman_active": false, "kinetic_energy": "O 70%, S 22%", "motion": "bends H₂SO₄ groups"}, {"frequency_cm-1": 571, "symmetry": "Ag", "relative_intensity": null, "raman_active": true, "kinetic_energy": "O 73%, S 21%", "motion": "bends H₂SO₄ groups"}, {"frequency_cm-1": 571, "symmetry": "Au (∥ b)", "relative_intensity": 0, "raman_active": false, "kinetic_energy": "O 70%, S 22%", "motion": "bends H₂SO₄ groups"}, {"frequency_cm-1": 577, "symmetry": "Au (∥ b)", "relative_intensity": 0, "raman_active": false, "kinetic_energy": "O 73%, S 24%", "motion": "bends HSO₄ groups"}, {"frequency_cm-1": 581, "symmetry": "Ag", "relative_intensity": null, "raman_active": true, "kinetic_energy": "O 73%, S 23%", "motion": "bends HSO₄ groups"}, {"frequency_cm-1": 581, "symmetry": "Bu (⊥ b)", "relative_intensity": 0, "raman_active": false, "kinetic_energy": "O 72%, S 23%", "motion": "bends HSO₄ groups"}, {"frequency_cm-1": 587, "symmetry": "Bg", "relative_intensity": null, "raman_active": true, "kinetic_energy": "O 73%, S 23%", "motion": "bends HSO₄ groups"}, {"frequency_cm-1": 613, "symmetry": "Ag", "relative_intensity": null, "raman_active": true, "kinetic_energy": "O 74%, S 20%", "motion": "bends HSO₄ groups"}, {"frequency_cm-1": 615, "symmetry": "Bu (⊥ b)", "relative_intensity": 1, "raman_active": false, "kinetic_energy": "O 72%, S 22%", "motion": "bends HSO₄ groups"}, {"frequency_cm-1": 615, "symmetry": "Bg", "relative_intensity": null, "raman_active": true, "kinetic_energy": "O 76%, S 20%", "motion": "bends HSO₄ groups"}, {"frequency_cm-1": 620, "symmetry": "Au (∥ b)", "relative_intensity": 0, "raman_active": false, "kinetic_energy": "O 74%, S 21%", "motion": "bends HSO₄ groups"}, {"frequency_cm-1": 711, "symmetry": "Au (∥ b)", "relative_intensity": 0, "raman_active": false, "kinetic_energy": "H 89%", "motion": "bends HSO₄ groups"}, {"frequency_cm-1": 711, "symmetry": "Bu (⊥ b)", "relative_intensity": 4, "raman_active": false, "kinetic_energy": "H 89%", "motion": "bends HSO₄ groups"}, {"frequency_cm-1": 776, "symmetry": "Ag", "relative_intensity": null, "raman_active": true, "kinetic_energy": "H 90%", "motion": "bends HSO₄ groups"}, {"frequency_cm-1": 776, "symmetry": "Bg", "relative_intensity": null, "raman_active": true, "kinetic_energy": "H 90%", "motion": "bends HSO₄ groups"}, {"frequency_cm-1": 808, "symmetry": "Ag", "relative_intensity": null, "raman_active": true, "kinetic_energy": "H 90%", "motion": "bends H₂SO₄ groups"}, {"frequency_cm-1": 809, "symmetry": "Bu (⊥ b)", "relative_intensity": 5, "raman_active": false, "kinetic_energy": "H 90%", "motion": "bends H₂SO₄ groups"}, {"frequency_cm-1": 816, "symmetry": "Au (∥ b)", "relative_intensity": 0, "raman_active": false, "kinetic_energy": "H 92%", "motion": "bends H₂SO₄ groups"}, {"frequency_cm-1": 817, "symmetry": "Bg", "relative_intensity": null, "raman_active": true, "kinetic_energy": "H 92%", "motion": "bends H₂SO₄ groups"}, {"frequency_cm-1": 889, "symmetry": "Au (∥ b)", "relative_intensity": 0, "raman_active": false, "kinetic_energy": "O 52%, H 36%", "motion": "stretches S–O"}, {"frequency_cm-1": 892, "symmetry": "Bg", "relative_intensity": null, "raman_active": true, "kinetic_energy": "H 58%, O 37%", "motion": "bends H₂SO₄ groups"}, {"frequency_cm-1": 901, "symmetry": "Bu (⊥ b)", "relative_intensity": 3, "raman_active": false, "kinetic_energy": "O 60%, H 22%, S 18%", "motion": "stretches S–O"}, {"frequency_cm-1": 906, "symmetry": "Au (∥ b)", "relative_intensity": 1, "raman_active": false, "kinetic_energy": "O 49%, H 31%, S 19%", "motion": "stretches S–O"}, {"frequency_cm-1": 908, "symmetry": "Ag", "relative_intensity": null, "raman_active": true, "kinetic_energy": "H 85%", "motion": "bends H₂SO₄ groups"}, {"frequency_cm-1": 911, "symmetry": "Bu (⊥ b)", "relative_intensity": 0, "raman_active": false, "kinetic_energy": "H 58%, O 35%", "motion": "bends H₂SO₄ groups"}, {"frequency_cm-1": 912, "symmetry": "Ag", "relative_intensity": null, "raman_active": true, "kinetic_energy": "O 87%", "motion": "stretches S–O symmetrically"}, {"frequency_cm-1": 917, "symmetry": "Bu (⊥ b)", "relative_intensity": 0, "raman_active": false, "kinetic_energy": "O 72%", "motion": "stretches S–O symmetrically"}, {"frequency_cm-1": 924, "symmetry": "Bg", "relative_intensity": null, "raman_active": true, "kinetic_energy": "O 60%, H 24%, S 16%", "motion": "stretches S–O"}, {"frequency_cm-1": 925, "symmetry": "Ag", "relative_intensity": null, "raman_active": true, "kinetic_energy": "O 70%, S 22%", "motion": "stretches S–O"}, {"frequency_cm-1": 925, "symmetry": "Au (∥ b)", "relative_intensity": 2, "raman_active": false, "kinetic_energy": "O 66%, H 26%", "motion": "stretches S–O symmetrically"}, {"frequency_cm-1": 929, "symmetry": "Bg", "relative_intensity": null, "raman_active": true, "kinetic_energy": "O 78%", "motion": "stretches S–O symmetrically"}, {"frequency_cm-1": 981, "symmetry": "Bu (⊥ b)", "relative_intensity": 9, "raman_active": false, "kinetic_energy": "O 60%, S 39%", "motion": "stretches S–O antisymmetrically"}, {"frequency_cm-1": 981, "symmetry": "Ag", "relative_intensity": null, "raman_active": true, "kinetic_energy": "O 60%, S 39%", "motion": "stretches S–O antisymmetrically"}, {"frequency_cm-1": 1001, "symmetry": "Au (∥ b)", "relative_intensity": 0, "raman_active": false, "kinetic_energy": "O 58%, S 41%", "motion": "stretches S–O antisymmetrically"}, {"frequency_cm-1": 1002, "symmetry": "Bg", "relative_intensity": null, "raman_active": true, "kinetic_energy": "O 58%, S 41%", "motion": "stretches S–O antisymmetrically"}, {"frequency_cm-1": 1044, "symmetry": "Au (∥ b)", "relative_intensity": 17, "raman_active": false, "kinetic_energy": "O 79%, S 19%", "motion": "stretches S–O"}, {"frequency_cm-1": 1058, "symmetry": "Ag", "relative_intensity": null, "raman_active": true, "kinetic_energy": "O 75%, S 23%", "motion": "stretches S–O"}, {"frequency_cm-1": 1063, "symmetry": "Bu (⊥ b)", "relative_intensity": 2, "raman_active": false, "kinetic_energy": "O 78%, S 19%", "motion": "stretches S–O"}, {"frequency_cm-1": 1083, "symmetry": "Bg", "relative_intensity": null, "raman_active": true, "kinetic_energy": "O 75%, S 24%", "motion": "stretches S–O symmetrically"}, {"frequency_cm-1": 1138, "symmetry": "Bu (⊥ b)", "relative_intensity": 3, "raman_active": false, "kinetic_energy": "O 64%, S 29%", "motion": "stretches S–O"}, {"frequency_cm-1": 1150, "symmetry": "Ag", "relative_intensity": null, "raman_active": true, "kinetic_energy": "O 65%, S 32%", "motion": "stretches S–O"}, {"frequency_cm-1": 1152, "symmetry": "Au (∥ b)", "relative_intensity": 21, "raman_active": false, "kinetic_energy": "O 64%, S 33%", "motion": "stretches S–O"}, {"frequency_cm-1": 1177, "symmetry": "Au (∥ b)", "relative_intensity": 2, "raman_active": false, "kinetic_energy": "O 60%, S 28%", "motion": "stretches S–O"}, {"frequency_cm-1": 1178, "symmetry": "Bg", "relative_intensity": null, "raman_active": true, "kinetic_energy": "O 58%, S 32%", "motion": "stretches S–O"}, {"frequency_cm-1": 1207, "symmetry": "Ag", "relative_intensity": null, "raman_active": true, "kinetic_energy": "O 48%, H 30%, S 23%", "motion": "stretches S–O"}, {"frequency_cm-1": 1214, "symmetry": "Bg", "relative_intensity": null, "raman_active": true, "kinetic_energy": "O 51%, S 37%", "motion": "stretches S–O antisymmetrically"}, {"frequency_cm-1": 1215, "symmetry": "Ag", "relative_intensity": null, "raman_active": true, "kinetic_energy": "O 56%, S 41%", "motion": "stretches S–O antisymmetrically"}, {"frequency_cm-1": 1216, "symmetry": "Bu (⊥ b)", "relative_intensity": 10, "raman_active": false, "kinetic_energy": "O 54%, S 33%", "motion": "stretches S–O"}, {"frequency_cm-1": 1220, "symmetry": "Au (∥ b)", "relative_intensity": 0, "raman_active": false, "kinetic_energy": "O 56%, S 42%", "motion": "stretches S–O antisymmetrically"}, {"frequency_cm-1": 1223, "symmetry": "Bu (⊥ b)", "relative_intensity": 11, "raman_active": false, "kinetic_energy": "O 55%, S 35%", "motion": "stretches S–O antisymmetrically"}, {"frequency_cm-1": 1226, "symmetry": "Bg", "relative_intensity": null, "raman_active": true, "kinetic_energy": "O 52%, S 27%, H 21%", "motion": "stretches S–O"}, {"frequency_cm-1": 1248, "symmetry": "Au (∥ b)", "relative_intensity": 0, "raman_active": false, "kinetic_energy": "H 46%, O 37%, S 17%"}, {"frequency_cm-1": 1254, "symmetry": "Bu (⊥ b)", "relative_intensity": 3, "raman_active": false, "kinetic_energy": "H 47%, O 36%, S 17%"}, {"frequency_cm-1": 1260, "symmetry": "Bg", "relative_intensity": null, "raman_active": true, "kinetic_energy": "H 46%, O 36%, S 18%"}, {"frequency_cm-1": 1262, "symmetry": "Ag", "relative_intensity": null, "raman_active": true, "kinetic_energy": "H 56%, O 31%", "motion": "bends H₂SO₄ groups"}, {"frequency_cm-1": 1284, "symmetry": "Ag", "relative_intensity": null, "raman_active": true, "kinetic_energy": "H 75%", "motion": "bends HSO₄ groups"}, {"frequency_cm-1": 1287, "symmetry": "Au (∥ b)", "relative_intensity": 0, "raman_active": false, "kinetic_energy": "H 79%", "motion": "bends HSO₄ groups"}, {"frequency_cm-1": 1288, "symmetry": "Bu (⊥ b)", "relative_intensity": 8, "raman_active": false, "kinetic_energy": "H 76%", "motion": "bends HSO₄ groups"}, {"frequency_cm-1": 1297, "symmetry": "Bg", "relative_intensity": null, "raman_active": true, "kinetic_energy": "H 62%, S 19%, O 19%"}, {"frequency_cm-1": 1308, "symmetry": "Au (∥ b)", "relative_intensity": 0, "raman_active": false, "kinetic_energy": "H 82%", "motion": "bends H₂SO₄ groups"}, {"frequency_cm-1": 1308, "symmetry": "Bg", "relative_intensity": null, "raman_active": true, "kinetic_energy": "H 81%", "motion": "bends H₂SO₄ groups"}, {"frequency_cm-1": 1315, "symmetry": "Bu (⊥ b)", "relative_intensity": 1, "raman_active": false, "kinetic_energy": "H 71%", "motion": "bends H₂SO₄ groups"}, {"frequency_cm-1": 1321, "symmetry": "Ag", "relative_intensity": null, "raman_active": true, "kinetic_energy": "H 67%, O 17%, S 16%", "motion": "bends H₂SO₄ groups"}, {"frequency_cm-1": 1340, "symmetry": "Bu (⊥ b)", "relative_intensity": 7, "raman_active": false, "kinetic_energy": "H 50%, S 28%, O 23%"}, {"frequency_cm-1": 1343, "symmetry": "Ag", "relative_intensity": null, "raman_active": true, "kinetic_energy": "H 40%, S 32%, O 28%", "motion": "stretches S–O antisymmetrically"}, {"frequency_cm-1": 1358, "symmetry": "Au (∥ b)", "relative_intensity": 0, "raman_active": false, "kinetic_energy": "H 50%, S 27%, O 23%"}, {"frequency_cm-1": 1367, "symmetry": "Bg", "relative_intensity": null, "raman_active": true, "kinetic_energy": "H 45%, S 29%, O 27%"}, {"frequency_cm-1": 2701, "symmetry": "Ag", "relative_intensity": null, "raman_active": true, "kinetic_energy": "H 92%", "motion": "stretches O–H"}, {"frequency_cm-1": 2701, "symmetry": "Bu (⊥ b)", "relative_intensity": 72, "raman_active": false, "kinetic_energy": "H 92%", "motion": "stretches O–H"}, {"frequency_cm-1": 2708, "symmetry": "Au (∥ b)", "relative_intensity": 1, "raman_active": false, "kinetic_energy": "H 92%", "motion": "stretches O–H"}, {"frequency_cm-1": 2709, "symmetry": "Bg", "relative_intensity": null, "raman_active": true, "kinetic_energy": "H 92%", "motion": "stretches O–H"}, {"frequency_cm-1": 2870, "symmetry": "Ag", "relative_intensity": null, "raman_active": true, "kinetic_energy": "H 93%", "motion": "stretches O–H"}, {"frequency_cm-1": 2889, "symmetry": "Bu (⊥ b)", "relative_intensity": 0, "raman_active": false, "kinetic_energy": "H 93%", "motion": "stretches O–H"}, {"frequency_cm-1": 2892, "symmetry": "Au (∥ b)", "relative_intensity": 100, "raman_active": false, "kinetic_energy": "H 93%", "motion": "stretches O–H"}, {"frequency_cm-1": 2995, "symmetry": "Bg", "relative_intensity": null, "raman_active": true, "kinetic_energy": "H 94%", "motion": "stretches O–H"}, {"frequency_cm-1": 3109, "symmetry": "Bg", "relative_intensity": null, "raman_active": true, "kinetic_energy": "H 94%", "motion": "stretches O–H"}, {"frequency_cm-1": 3110, "symmetry": "Ag", "relative_intensity": null, "raman_active": true, "kinetic_energy": "H 94%", "motion": "stretches O–H"}, {"frequency_cm-1": 3131, "symmetry": "Au (∥ b)", "relative_intensity": 16, "raman_active": false, "kinetic_energy": "H 93%", "motion": "stretches O–H"}, {"frequency_cm-1": 3164, "symmetry": "Bu (⊥ b)", "relative_intensity": 1, "raman_active": false, "kinetic_energy": "H 94%", "motion": "stretches O–H"}]}, "ground_state": {"method": "r²SCAN+U+rVV10", "program": "dft", "energy_above_hull_meV_per_atom": 0, "magnetic_order": "ferromagnetic", "kind_of_order_is_decided_in_this_method": false}, "notes_on_the_results": {"notes": ["The Born charges, as means over directions and each element's atoms, are 2.63 for Mn, 0.84 for H, 3.51 for S and −1.36 for O. A line's dipole needn't follow from the mean Born charges, since their principal values run from 0.24 to 1.98 for H and from −2.65 to −0.67 for O.", "A proton lies in a short hydrogen bond, which harmonic vibrations describe poorly.", "The remaining notes are on the crystal's structure and ground state.", "The magnetic order is undecided, since the lowest states are too close to rank with confidence.", "The gap depends on the order: in r²SCAN+U+rVV10 and on the same k-points, another state, with opposed spins and no net moment, has a gap that is 0.24 eV wider."]}, "run_times": {"this_property": ["r²SCAN+U+rVV10 finite-difference Γ-point phonons with their ground state (54 atoms, 20 k-points, spin-polarised): 40 min on 16 vCPUs (Intel Xeon).", "r²SCAN+U+rVV10 single point with Berry-phase polarisation, 82 runs (54 atoms, 30 k-points, spin-polarised): 21 to 85 s each on 16 vCPUs, summing to 64 min.", "HSE06 single point (54 atoms, 6 k-points, spin-polarised): 85 s on 16 vCPUs (Intel Xeon).", "HSE06 DFPT permittivity and Born charges with their ground state (54 atoms, 6 k-points, further k-points of its own for the field's response, spin-polarised): 17 min on 32 vCPUs (Intel Xeon).", "Together these used 37 vCPU-hours."]}}